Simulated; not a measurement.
{"formula": "YInTe2", "space_group": "Amm2", "property": "spin–orbit splittings at the band edges", "method": {"name": "r²SCAN with spin–orbit coupling", "program": "dft", "known_error": "In our tests on 11 semiconductors with no atom heavier than tellurium, r²SCAN's split-off energies were typically 5% under the measured ones (in Carrier and Wei, arXiv:cond-mat/0403409), while its gaps are usually too narrow, and its spin splittings have had only one test against measurement (Sakano et al., arXiv:1205.3005)."}, "notes": ["The bands, and so the gap, were made self-consistent with spin–orbit coupling, with no atom moved.", "Coordinates of k are in the reciprocal axes of the conventional cell.", "The remaining notes are on the crystal's structure and ground state.", "The ground state's two gaps alone don't show whether spin–orbit coupling has inverted the bands."], "caution": "Some of these results are doubtful; see the notes after them.", "values": {"r²SCAN_gap_without_the_coupling_eV": 0.14, "r²SCAN_gap_with_the_coupling_eV": 0.09, "valence_top_at": "near k = (0, 0.45, 0)", "conduction_bottom_at": "near k = (0, 0.5, 0.49)", "valence_spin_splitting_meV": 170, "conduction_spin_splitting_meV": 3, "conduction_spin_splitting_coefficient_α_eV_Å": 1.1}, "structure": {"cell": {"a": 4.494, "b": 4.295, "c": 11.829}, "sites": [["Y", "2a", 0, 0, 0], ["In", "2b", 0.5, 0, 0.19], ["Te", "2a", 0, 0, 0.7074], ["Te", "2b", 0.5, 0, 0.4301]], "relaxed_in": "r²SCAN+rVV10", "starting_structure": "a calculated one from the Alexandria database"}, "ground_state": {"method": "r²SCAN+rVV10", "program": "dft", "energy_above_hull_meV_per_atom": 38, "magnetic_order": "none"}, "notes_on_the_results": {"notes": ["In so narrow a gap the coupling may have inverted the bands, which this calculation doesn't check.", "r²SCAN's gap with the coupling, 0.09 eV, is well under HSE06's with spin–orbit coupling, 0.24, which can make the spin splittings many times too large.", "Without the coupling, neither edge is a threefold level that lies clear of the other bands, so no split-off energy is given.", "Spins at the valence edge: the band's two branches lie 174 meV apart, with their spins along [1 0 0]. The edge is a valley away from the k-points at which time reversal makes them meet, so it has no linear coefficient. Of such points the band comes nearest to the edge at the zone-boundary point k = (0.5, 0, 0), 36 meV lower, near which its branches part by 2αk, with α of 0.32 eV Å along [0 1 0], 0.20 along [1 0 0], and next to nothing at right angles to both.", "Spins at the conduction edge: the band's two branches lie 3.1 meV apart. The edge lies 0.009 Å⁻¹ from the zone-boundary point k = (0, 0.5, 0.5), where time reversal makes them meet, and 1.2 meV lower than the band there. Near that point they part by 2αk, with a linear coefficient α of 1.05 eV Å along [1 0 0] and next to nothing across it. The edge's offset is partly in a direction with less splitting, and parts the levels only as 0.001 Å⁻¹ would at the largest α. The spins keep mostly to one axis, roughly along [0 3 2]. Their component along it makes up 100% of their squared length, with each direction of k weighted by its splitting squared. The points that are equivalent to it, or nearly, have other axes, and over them all the share is 72%. Rashba's pattern makes up 48% of the spins' squared length, with the same weights.", "The remaining notes are on the crystal's structure and ground state.", "Another structure of this formula, one built by analogy with a form of TlYTe₂, in space group R-3m, lies 19 meV per atom below the crystal.", "In r²SCAN+rVV10, a gap as narrow as this crystal's is often half the real one, or less."]}, "run_times": {"this_property": ["r²SCAN single point, 2 runs (4 atoms): 7 s (72 k-points) and 18 s (420 k-points) on 4 vCPUs (Intel Xeon).", "r²SCAN single point with band energies, 4 runs (4 atoms, 200 k-points): from 11 s (bands at 10 k-points) to 24 s (bands at 187 k-points) on 4 vCPUs (Intel Xeon), summing to 63 s.", "r²SCAN+SOC single point with band energies (4 atoms, 144 k-points, with a search for the band edges over many further k-points): 20 s on 16 vCPUs (Intel Xeon).", "Together these used 11 vCPU-minutes."]}}